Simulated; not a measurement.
{"formula": "Sr3MgV2O9", "space_group": "P-3m1", "property": "band gap under pressure", "method": {"name": "r²SCAN, from cells of slightly less and more volume with the shape and atoms relaxed, at 0 K", "program": "dft", "known_error": "In our tests of r²SCAN on nine mostly stiff crystals without moments, the gap's dE/d ln V was on average 1.0 eV from the measured one and its dE/dP 7 meV per GPa, though a soft crystal's error per GPa can be many times that."}, "notes": ["The remaining notes are on the crystal's structure and ground state.", "The gap in r²SCAN is typically 20 to 30% too narrow, by our tests."], "values": {"gap_slope_with_pressure_meV_per_GPa": 8.7, "gap_slope_with_log_volume_eV": -1.31, "least_direct_gap_slope_with_log_volume_eV": -2.21, "hydrostatic_bulk_modulus_GPa": 151}, "structure": {"cell": {"a": 5.466, "c": 6.717}, "sites": [["Sr", "1a", 0, 0, 0], ["Sr", "2d", "1/3", "2/3", 0.3184], ["Mg", "1b", 0, 0, 0.5], ["V", "2d", "1/3", "2/3", 0.8179], ["O", "3e", 0.5, 0, 0], ["O", "6i", 0.1737, 0.8263, 0.6775]], "relaxed_in": "r²SCAN", "starting_structure": "a calculated one from the Alexandria database"}, "ground_state": {"method": "r²SCAN", "program": "dft", "energy_above_hull_meV_per_atom": 92, "band_gap_eV": 1.54, "magnetic_order": "none"}, "notes_on_the_results": {"notes": ["With 2% less and more volume (steps of 0.02 in ln V), and the shape and atoms relaxed, the pressure changes by +3.17 and −2.86 GPa, which is a bulk modulus of 151 GPa. Each 1% of volume changes a by 0.32% and c by 0.36%.", "The r²SCAN gap changes by +24 meV when squeezed and by −28 meV when stretched, so dE/d ln V is −1.31 eV and dE/dP is 8.7 meV per GPa.", "The least direct gap changes by +43 meV when squeezed and by −45 meV when stretched, so its dE/d ln V is −2.21 eV and its dE/dP is 14.7 meV per GPa."]}, "run_times": {"this_property": ["r²SCAN relaxation in a fixed cell, 5 runs (15 atoms, 288 k-points): from 10 s (2 steps) to 41 s (5 steps) on 16 vCPUs, summing to 85 s.", "r²SCAN single point with band energies, 3 runs (15 atoms, bands at 44 k-points): from 13 s (72 k-points) to 14 s (4×4×4 k-mesh) on 4 vCPUs (Intel Xeon), summing to 41 s.", "Together these used 25 vCPU-minutes."]}}